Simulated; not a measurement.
{"formula": "RbBeScSe3", "space_group": "Cmcm", "property": "refractive index and optical absorption", "method": {"name": "r²SCAN+rVV10 by independent particles, moved to HSE06's gap, without excitons, local fields, phonons or spin–orbit coupling", "program": "dft", "known_error": "In our tests on 54 crystals with direct gaps over 1.2 eV, it missed the refractive index measured below the gap by 3% on average, while Abbe numbers were about a quarter too high, and absorption near the edge was often only half the measured."}, "notes": ["The onsets share the error of HSE06's gap. In our tests on 150 semiconductors to which it gave 1 to 4 eV, HSE06 missed the measured gap by 0.3 eV on average, and was up to about 1 eV too narrow in ionic ones.", "Coordinates of k are in the reciprocal axes of the conventional cell.", "The remaining notes are on the crystal's structure and ground state.", "The gap in r²SCAN+rVV10 is typically 20 to 30% too narrow, by our tests."], "caution": "Some of these results are doubtful; see the notes after them.", "values": {"refractive_index_at_long_wavelengths": 2.34, "electronic_permittivity": 5.5, "refractive_index_at_589_nm": 2.52, "refractive_index_at_589_nm_by_polarisation": {"along a": 2.65, "along b": 2.35, "along c": 2.56}, "birefringence_at_long_wavelengths": 0.179, "birefringence_at_589_nm": 0.304, "abbe_number": null, "onset_of_direct_absorption_at_1_per_μm_eV": 2.58, "onset_above_band_gap_eV": 0.09, "onset_of_direct_absorption_at_10_per_μm_eV": 3.12, "direct_absorption_at_589_nm_per_μm": 0, "efficiency_of_an_ideal_solar_cell_0.5_μm_thick_by_direct_absorption_percent": 10.3}, "structure": {"cell": {"a": 3.849, "b": 15.034, "c": 10.27}, "sites": [["Rb", "4c", 0, 0.26, 0.25], ["Be", "4c", 0, 0.5389, 0.25], ["Sc", "4a", 0, 0, 0], ["Se", "4c", 0, 0.9475, 0.25], ["Se", "8f", 0, 0.3829, 0.5662]], "relaxed_in": "r²SCAN+rVV10", "starting_structure": "a calculated one from the Open Quantum Materials Database"}, "ground_state": {"method": "r²SCAN+rVV10", "program": "dft", "energy_above_hull_meV_per_atom": 0, "magnetic_order": "none"}, "notes_on_the_results": {"notes": ["Every transition is moved up by 0.59 eV, which makes the least direct gap 2.58 eV, as in HSE06. The band gap in HSE06 is 2.49 eV, and without phonons nothing is absorbed between the two.", "The transition across r²SCAN+rVV10's least direct gap, at the zone-boundary point k = (0, 1, 0), is allowed: its Kane energy 2|p|²/m is 1.06 eV, as a mean over polarisations (3.2 along a, 0.00 along b and 0.00 along c).", "Some polarisation reaches 1 per μm at 2.58 eV, and at 3.13 eV all of them do, a spread of 0.55 eV. By axis, it is first reached at 2.58 eV along a, 3.13 eV along b and 2.88 eV along c.", "Up to 10 eV, the mean ε₂, smoothed by 0.1 eV, has peaks of 5.3 at 4.4 eV, 7.5 at 5.2 eV and 7.9 at 7.8 eV.", "The mean index rises by 0.2549 from 656 to 486 nm, for an Abbe number of 6.0, which doesn't count, since the crystal absorbs at or near those wavelengths.", "Sunlight (AM1.5G) offers 6.3 mA/cm² above the band gap of 2.49 eV, of which a film 500 nm thick on a mirror, with no reflection at its front, absorbs 5.1 by direct transitions. With only the radiative loss of a perfect absorber with that gap, a film's efficiency would be 10.3%.", "Spin–orbit coupling, which is left out, narrows the band gap by 0.06 eV, and may move the onsets by as much."]}, "run_times": {"this_property": ["HSE06 single point with band energies (12 atoms, 48 k-points, bands at 2 k-points): 33 s on 16 vCPUs (AMD EPYC).", "r²SCAN+rVV10 single point with independent-particle optics (12 atoms, 81 k-points, 135 bands, k·p interpolation between the k-points): 44 s on 4 vCPUs (AMD EPYC).", "r²SCAN+rVV10 single point with independent-particle optics (12 atoms, 81 k-points, 1 k-point for the optics, 32 empty bands): 20 s on 4 vCPUs (AMD EPYC).", "Together these used 13 vCPU-minutes."]}}